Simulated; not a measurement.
{"formula": "Ti7TaC8", "space_group": "Fm-3m", "property": "optical response and colour of a metal", "method": {"name": "r²SCAN", "program": "dft", "known_error": "In our tests on 21 metals, its reflectance near 633 nm missed the measured one by 4 percentage points in the median, but by 19 to 28 in copper, TiN and AuAl₂, and in an earlier test by 38 in VN."}, "notes": ["The spectrum is that of independent particles, without local fields or spin–orbit coupling. The free electrons' damping isn't calculated, but taken as 0.1 eV. The transitions between bands are smeared by 0.1 eV, and their lifetimes, which would smooth peaks and dips, are left out.", "A reflectance is a flat surface's at normal incidence, and the colour is that of its mirror reflection in daylight. They and ε are means over polarisations. The film is free-standing and has that mean ε, and the sunlight is AM1.5G. The sphere is far smaller than the wavelength, and a value for a range is a mean over photon energy.", "The lowest plasmon is taken as the first energy at which ε₁ rises through zero with an ε₂ under 2, or under 5 if that zero is sharp. The strongest peak of energy loss can lie far higher. Over 8 eV ε₁ often grazes zero, so the plasmon can be many eV wide, and another zero could have counted. Its energy hasn't been tested against measurement."], "structure": {"cell": {"a": 8.693}, "sites": [["Ti", "4a", 0, 0, 0], ["Ti", "24d", 0, 0.25, 0.25], ["Ta", "4b", 0.5, 0.5, 0.5], ["C", "8c", 0.25, 0.25, 0.25], ["C", "24e", 0.2489, 0, 0]], "relaxed_in": "r²SCAN", "starting_structure": "an ordered model of a disordered alloy, made by putting other elements into a structure from the Materials Project or the Crystallography Open Database and relaxing it with the learned potential PET-OMat"}, "values": {"unscreened_plasma_energy_of_free_electrons_eV": 4.5, "lowest_plasmon_eV": 11.81, "interband_onset_eV": null, "reflectance_percent": {"450 nm": 46, "550 nm": 45, "633 nm": 46, "650 nm": 46}, "permittivity_at_633_nm": {"ε1": 9.0, "ε2": 17}, "interband_ε2": {"0.5 eV": 12, "0.75 eV": 9.3, "1 eV": 9.2, "1.25 eV": 12, "1.5 eV": 17, "2 eV": 17, "3 eV": 22, "5 eV": 11}, "colour_CIELAB": {"L*": 73, "a*": 2, "b*": -2, "C*": 2}, "sunlight_absorbed_by_an_opaque_piece_percent": 51, "daylight_through_a_10_nm_film_percent": 26, "absorption_of_a_small_sphere_in_water_um2_per_um3": {"400 to 700 nm": 9.9, "700 to 1350 nm": 5.7}, "mean_interband_ε2_from_800_to_2500_nm": 11}, "ground_state": {"method": "r²SCAN", "program": "dft", "energy_above_hull_meV_per_atom": 0, "magnetic_order": "none"}, "notes_on_the_results": {"notes": ["The mean ε₁ first rises through zero at 0.95 eV, but with an ε₂ of 11 that is too damped to count as a plasmon. The lowest zero that is sharp, or has little loss, is the plasmon at 11.81 eV.", "Up to 8 eV, the mean ε₂ of the transitions between bands has local peaks of 22 at 3.0 eV and 9.8 at 7.4 eV. It is already over 1 at 0.3 eV, the lowest energy that is looked at, so no onset is given. A clear window, in which it stays under 1 just above the plasmon, is looked for only where the plasmon lies under 5 eV.", "Between 0.5 and 5 eV, a small sphere of it in water absorbs with its most prominent peak at 0.92 eV, where its cross-section for each volume is 8.5 μm² per μm³ and ε is −1.8 + 11i. By 5 eV that cross-section has risen further, to 40. The sphere's plasmon needs ε₁ near −3.5 and a small ε₂."]}, "run_times": {"this_property": ["r²SCAN single point with independent-particle optics (16 atoms, 7×7×7 k-mesh, 96 empty bands): 7.6 min on 4 vCPUs (AMD EPYC)."]}}